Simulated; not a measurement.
{"material": "amorphous Si₈₃B₁₇ oxide", "nominal_atomic_percent": {"B": 5.83, "O": 65.69, "Si": 28.47}, "how_its_cells_were_made": "The learned potential PET-MAD-S 1.6 cooled 6 melts of about 102 atoms (starting temperature 4300 to 4500 K) at 120 K/ps, with its pressure corrected to DFT's, to 45% of their starting temperature, and then to 300 K in a few ps. VASP, in r²SCAN+rVV10 without spin, then relaxed each glass's atoms and volume at 0 K. Springs kept the hot anions from pairing. So fast a quench leaves more disorder than a real glass has, and the composition may really crystallise or unmix.", "caution": "Some of these results are doubtful; see the notes after them.", "cells": 6, "density": {"method": "The volume that VASP's r²SCAN+rVV10 gave after the learned potential's quench.", "known_error": "It was 4% from the measured density (root mean square) in 45 oxide glasses and dense films.", "caution": "Some of these results are doubtful; see the notes after them.", "g_per_cm3": 2.19, "notes_on_the_results": {"caution": ["In cell 6, 9.3% of the volume lies over 2.2 Å from any atom, where another cell of this glass has 3%. Such holes can put the density, the conductivity and the dielectric constants far under a dense film's."]}}, "thermal_conductivity": {"method": "Calculated by the harmonic theory of Allen and Feldman, in r²SCAN+rVV10 without spin, by our plane-wave PAW DFT code. That relaxed each cell's atoms again at its volume, to 0.003 eV/Å, and found its force constants by perturbation theory, at 500 eV and Γ. They were interpolated to 4×4×4 wavevectors, with the long-ranged forces of the Born charges. A mode's diffusivity sums its couplings to the others by the heat flux, and we gave that sum's delta function a Gaussian's standard deviation of 1.5 to 1.6 meV, which is four spacings of the lower half of the modes. The modes have Bose–Einstein statistics, and the structure is frozen at every temperature. Anharmonicity, the long free paths of sound waves, any electrons' heat and a film's interfaces are left out.", "known_error": "It usually reads low, and it failed its check on films. For about 55 bulk oxide glasses at room temperature, it gave a median 0.8 of the measured value, and 0.65 to 1.1 for eight in ten. About a quarter of those were measured as diffusivities, which we multiplied by our own heat capacities. For 19 oxide and nitride films the median was 0.8 too, but that range was 0.5 to 1.6, and it predicted the changes between one laboratory's films no better than assuming none. In–Zn and In–Ga–Zn oxides read 0.45 to 0.75, and no oxide of Hf or Zr could be checked. Other temperatures are nearly unchecked, and the cold values can be much lower still, as Si₃N₄'s was at 100 K.", "numerical_tests": "In tests on three to fourteen oxide cells each, other k-points, a higher cutoff or HSE06 moved the value at 300 K by under 2%. Twice the atoms moved Al₂O₃'s by 2%, and SiO₂'s by −1 ± 8%. VASP's force constants, with our own sum, agreed within 3% in two cells.", "at_300_k_w_per_m_k": 0.892, "its_standard_error_over_the_cells": 0.01, "by_cell_at_300_k_w_per_m_k": {"1": 0.954, "2": 0.898, "3": 0.897, "4": 0.88, "5": 0.875, "6": 0.846}, "thermal_diffusivity_at_300_k_mm2_per_s": 0.543, "by_temperature_w_per_m_k": {"100 K": 0.446, "150 K": 0.616, "200 K": 0.737, "250 K": 0.825, "300 K": 0.892, "400 K": 0.985, "500 K": 1.04, "600 K": 1.08}}, "minimum_thermal_conductivity": {"method": "Cahill and Pohl's formula, for comparison, with the speeds of sound from Voigt's averages of VASP's r²SCAN+rVV10 elastic constants. For those a learned potential proposed how the ions follow a strain.", "known_error": "For about 75 oxides and nitrides, the value at 300 K was a median 1.0 times the measured one, and 0.7 to 1.6 for eight in ten. Such cells' Young's moduli average about a fifth under the measured ones, so the speeds are probably a tenth low.", "longitudinal_and_transverse_speeds_km_per_s": [5.38, 3.18], "at_300_k_w_per_m_k": 0.97, "at_high_temperature_w_per_m_k": 1.1}, "thermodynamics": {"method": "Our harmonic sums over the same r²SCAN+rVV10 modes of our DFT code, at constant volume.", "known_error": "They weren't checked against measurements. They leave out anharmonicity, expansion, the glass transition and the configurational entropy.", "heat_capacity_j_per_g_k": {"100 K": 0.272, "150 K": 0.42, "200 K": 0.548, "250 K": 0.657, "300 K": 0.75, "400 K": 0.896, "500 K": 0.999, "600 K": 1.07}, "vibrational_entropy_at_300_k_j_per_k_and_mole_of_atoms": 14.0, "zero_point_energy_mev_per_atom": 109.0}, "vibrations": {"method": "Our sums over the same harmonic r²SCAN+rVV10 modes and Allen–Feldman diffusivities of our DFT code, with the cells pooled. A participation ratio is 1 where all atoms share a mode's energy equally.", "known_error": "They weren't checked against measurements. In four cells of various glasses, VASP's wavenumbers agreed within about 5 cm⁻¹ (root mean square). So small a cell describes the lowest band poorly, and overstates a localised mode's participation ratio.", "columns": ["per cent of the modes", "their mean diffusivity in mm²/s", "per cent of the conductivity at 300 K", "their mean participation ratio at Γ", "per cent of the infrared intensity at Γ, by the Born charges of every cell"], "by_wavenumber_per_cm": {"0 to 100": [6.8, 0.919, 19.7, 0.47, 0.0], "100 to 200": [10.8, 0.785, 26.0, 0.49, 0.1], "200 to 300": [10.8, 0.642, 19.7, 0.48, 0.5], "300 to 400": [12.1, 0.49, 15.1, 0.48, 2.8], "400 to 500": [11.2, 0.339, 8.5, 0.44, 8.8], "500 to 600": [5.4, 0.274, 2.8, 0.37, 2.8], "600 to 700": [5.7, 0.34, 2.9, 0.29, 2.7], "700 to 800": [5.7, 0.352, 2.4, 0.31, 2.4], "800 to 900": [6.7, 0.174, 1.2, 0.23, 6.1], "900 to 1000": [4.6, 0.067, 0.2, 0.12, 8.5], "1000 to 1100": [7.1, 0.158, 0.6, 0.17, 34.5], "1100 to 1200": [7.2, 0.243, 0.7, 0.22, 14.0], "1200 to 1300": [2.2, 0.16, 0.1, 0.11, 2.9], "1300 to 1400": [2.4, 0.194, 0.1, 0.07, 9.8], "1400 to 1500": [1.2, 0.216, 0.0, 0.07, 3.7], "1500 to 1600": [0.1, 0.111, 0.0, 0.02, 0.3], "2000 to 2100": [0.1, 0.012, 0.0, 0.02, 0.2]}}, "dielectric_response": {"method": "Perturbation theory in r²SCAN+rVV10 by our DFT code, on a shifted 2×2×2 mesh, with the ions' part from the harmonic modes at Γ. One soft mode can dominate that part in a cell, so these are medians over every cell.", "known_error": "These weren't themselves checked against measurements. In 356 oxide cells both constants were a median 2% above those of a method in VASP, whose static constant erred by about 25% against measured oxides. That one was 1.6 to 1.8 times too high for five of nine films with much La or Zr, and only 0.4 to 0.6 of the four highest measured constants, those of Nb₂O₅, SrTa₂O₆, LaLuO₃ and a bismuth borate.", "electronic_dielectric_constant": 2.15, "static_dielectric_constant": 3.73, "mean_born_charges_e": {"B": 2.23, "O": -1.59, "Si": 3.21}}, "notes_on_the_results": {"caution": ["In these cells, as last relaxed in r²SCAN+rVV10 by our DFT code, boron has only two neighbours within 2 Å at 1 of 36 sites. The learned potential's fast quench often leaves such atoms, which a real glass needn't have. In r²SCAN+rVV10, cells with them typically have a harmonic mode at 1,800 to 2,100 cm⁻¹, which cells without them lack."]}, "run_times": ["r²SCAN+rVV10 relaxation, perturbation theory with a field and Allen–Feldman sums in our DFT code, 6 runs (99 to 102 atoms): 365 to 596 s each on 16 vCPUs (AMD EPYC)."]}